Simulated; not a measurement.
{"step": "SiFI2* → SiFI* + I*", "face": "tetragonal WSi₂(112)", "about": "Part of a network of reactions for the thermal atomic layer deposition of WSi2 on itself. The slab was cut from the crystal at rev-vdW-DF2's lattice (a = 3.226, c = 7.858 Å), and is 8.4 Å thick, with its lowest 57% of atoms held and Si outermost. In rev-vdW-DF2 it had the lowest surface energy of 19 endings of 9 low-index faces that aren't polar, each in its smallest cell, at chemical potentials midway between those of the film's equilibria with its two neighbouring solids. In rev-vdW-DF2's tests of this slab with Cl, CO and an adatom, a finer k-mesh than the energies' moved an energy of adsorption by up to 0.005 eV (0.3%), a wider cell (where the site was the same) by 0.04 eV (2.4%), and more held layers by 0.09 eV (5.5%), where the percentages are of those energies' mean size. Its outer atoms shift off their symmetric places, in patterns that lie within 0.02 eV a cell of one another. The film is taken to be this form of the crystal, though it may grow in another, or be amorphous.", "method": "Plane-wave PAW DFT in our DFT code. rev-vdW-DF2 made the structures and vibrations, from starts that learned potentials proposed, and r²SCAN+rVV10, optB88-vdW and RPBE are single points on those structures. optB88-vdW is close kin to rev-vdW-DF2, so their agreement shows little, and RPBE has no dispersion, so it binds large fragments too weakly. A star marks what is adsorbed. Each fragment is alone in its cell on a clean face, where a film that grows is crowded and rough. Energies are electronic, with no zero-point energy unless they say so. The slab is W24Si60, with its lowest 48 atoms held, in a cell of 1.24 nm² by 25 Å, with a dipole correction. Its k-mesh is 2×2 shifted for structures and 3×3 for energies, which are extrapolated from a Gaussian smearing of 0.2 eV. Each energy had a search for lower electronic states. rev-vdW-DF2's also tested for a magnet, and the other methods have spin only where it found one. Wavenumbers are with the slab held still, so by the reduced mass the stretch of a bond to one of its atoms is too low, by up to about half where that atom is much the lighter. Reactants and products are each at their lowest found, and apart, from runs that aren't among those timed here. Atoms count as bonded within 1.22 times the sum of their covalent radii plus 0.1 Å, and hollows of different stacking aren't told apart.", "search": "The learned potential PET-MAD began 18 scans and 40 guesses with the bonds half made, and refined the lowest, which it also tried at 24 other places. Another learned potential climbed from 32 copies of the lowest tops. DFT tried 2 of the lowest paths, and a lower one may exist. Moves between sites and conformers are taken to be faster than the step. One calculator jumped between all these structures, which is the likely cause of any warning on its trajectory's energy.", "known_errors": ["Against 15 barriers of small molecules on Ru, Rh, Ir and NiAl, derived from measurements (three are those of functionals that match molecular beams, one of them RPBE), the mean absolute error was 0.41 eV (46% of the mean size) in rev-vdW-DF2, 0.50 (55%) in r²SCAN+rVV10, 0.35 (39%) in optB88-vdW and 0.16 (18%) in RPBE. On average rev-vdW-DF2 put the 7 from the gas 0.56 eV (77%) too low, the 5 splittings on the surface 0.29 eV (31%) too low and the 3 recombinations 0.28 eV (22%) too high. In rev-vdW-DF2, 29 differences between them of over 0.2 eV (0.87 on average) were 58% off, and 86% had the right sign. So rev-vdW-DF2 missed our pass mark (0.2 eV and 25%, with differences under 50% off and 85% right in sign). RPBE met it. Trends between faces are barely tested. No measured case had a halogen, a precursor or a large ligand, or was on Mo or a silicide.", "A random 162 steps were searched again on PET-MAD alone, about three times as hard and from another seed. In rev-vdW-DF2 its top was over 0.1 eV lower (about 14% of a typical barrier) in 24, and that much higher in 11. Only 10 of the lower ones were converged saddles that lead to the products, and those were at most 0.5 eV lower.", "As a test of the program alone, VASP made r²SCAN+rVV10 single points on the same structures for 1099 steps of smaller fragments without spin. Its barriers differed from our DFT code's by a mean 0.004 eV (0.6% of their mean size), and by at most 0.03."], "outcome": "The top is a saddle that was converged on DFT's forces, with a negative curvature along its mode. DFT relaxations from its two sides gave the structures before and after it. Those could stop at 0.05 eV/Å, so either may be a shelf and no true minimum.", "top_above_the_reactants_eV": {"rev-vdW-DF2": 0.02, "r²SCAN+rVV10": 0.02, "optB88-vdW": 0.01, "RPBE": 0.03, "range": "0.02 eV, of values near zero (0.01 eV without RPBE)"}, "reaction_energy_eV": {"rev-vdW-DF2": -0.34, "r²SCAN+rVV10": -0.42, "optB88-vdW": -0.41, "RPBE": -0.48, "range": "0.14 eV, 34% of their mean size (0.08 eV without RPBE)", "signs": "agree"}, "rates": {"about": "By transition-state theory, at kT/h over the highest in free energy of the top and the two sides, with no tunnelling, diffusion or count of equivalent paths. Where two fragments meet, a constant is per site, and is to be multiplied by both coverages. The adsorbate's atoms vibrate harmonically on a rigid slab, with imaginary modes and those under 50 cm⁻¹ raised to that, which understates the entropy of what is loosely bound.", "°C": [200, 300, 400], "forward": {"rev-vdW-DF2_zero_point_change_to_the_top_eV": -0.01, "rev-vdW-DF2_prefactor_over_the_top_at_300_°C_per_s": "2.6e+12", "log10_rate_constant_per_s": {"rev-vdW-DF2": [12.3, 12.3, 12.3], "r²SCAN+rVV10": [12.3, 12.3, 12.3], "optB88-vdW": [12.3, 12.4, 12.4], "RPBE": [12.2, 12.2, 12.2], "range": [0.1, 0.2, 0.2], "range_without_RPBE": [0.0, 0.1, 0.1]}}, "backward": {"rev-vdW-DF2_zero_point_change_to_the_top_eV": -0.01, "rev-vdW-DF2_prefactor_over_the_top_at_300_°C_per_s": "2.5e+12", "log10_rate_constant_per_s": {"rev-vdW-DF2": [8.7, 9.4, 9.8], "r²SCAN+rVV10": [7.9, 8.7, 9.3], "optB88-vdW": [8.1, 8.9, 9.4], "RPBE": [7.1, 8.1, 8.7], "range": [1.6, 1.3, 1.1], "range_without_RPBE": [0.8, 0.7, 0.5]}}}, "in_rev-vdW-DF2": {"apart": {"SiFI2*": "Si to 2 Si and 1 W; I to 1 Si (×2)", "SiFI*": "Si to 1 Si and 1 W", "I*": "I to 1 Si"}, "along_the_path": {"before": {"eV_against_the_top_on_the_structures_mesh": -0.02, "parting_Si2–I3_Å": 2.71, "bonded": "Si to 2 Si and 1 W; I to 1 Si (×2)"}, "top": {"eV_against_the_top_on_the_structures_mesh": 0.0, "parting_Si2–I3_Å": 3.01, "bonded": "Si to 2 Si and 1 W; I to 1 Si (×2)"}, "after": {"eV_against_the_top_on_the_structures_mesh": -0.09, "parting_Si2–I3_Å": 3.67, "bonded": "Si to 2 Si and 1 W; I to 1 Si (×2)"}}, "at_the_top": {"bonds_to_the_slab_Å": {"Si2–W(s)": [2.43], "Si2–Si(s)": [2.62, 2.87], "I3–Si(s)": [2.6], "I4–Si(s)": [2.9]}, "own_bonds_Å": {"F1–Si2": 1.62, "Si2–I3": 3.01, "Si2–I4": 2.58}, "bader_charge_e": -0.43, "bader_charges_e": {"F1": -0.87, "Si2": 1.19, "I3": -0.4, "I4": -0.35}, "work_function_eV": {"clean": 4.63, "with_it": 4.55}, "d_band_centre_of_the_bonded_atoms_when_clean_eV": -0.31, "largest_move_of_a_slab_atom_Å": 0.74, "wavenumbers_cm-1": "13i 26 34 48 83 88 129 171 186 204 351 807", "structure_Å": "F1 0.00 0.00 2.02; Si2 -0.49 1.31 1.20; I3 -3.09 0.75 2.60; I4 0.39 3.16 2.76; W(s) -1.05 1.77 -1.12; Si(s) 1.47 0.95 -0.51; Si(s) -2.97 0.49 0.02; Si(s) 0.31 3.93 -0.03"}}, "doubts": ["Some of these results are doubtful; see the notes after them."], "notes_on_the_results": {"doubts": ["SiFI2* moves distant atoms of the slab by up to 0.47 Å, so its energy may include a change of the face itself.", "The top moves distant atoms of the slab by up to 0.43 Å, so its energy may include a change of the face itself."]}, "run_times": ["a search for a fragment's poses with the learned potential PET-MAD (88 atoms): 418 s on 16 vCPUs (AMD EPYC).", "a search for a step's saddles with the learned potential PET-MAD (88 atoms): 964 s on 16 vCPUs (Intel Xeon).", "rev-vdW-DF2 search for a saddle and its ends in our DFT code, with the learned potential PET-MAD choosing the steps (88 atoms): 1,034 s on 16 vCPUs (Intel Xeon).", "rev-vdW-DF2 relaxation of a slab in our DFT code (84 atoms): 26 s on 16 vCPUs (AMD EPYC).", "rev-vdW-DF2 single point on a slab in our DFT code, with a search for lower electronic states, 3 runs (84 to 88 atoms): 16 to 180 s each on 16 vCPUs (AMD EPYC).", "r²SCAN+rVV10 single point on a slab in our DFT code, with a search for lower electronic states, 2 runs (84 to 88 atoms): 82 to 303 s each on 16 vCPUs (AMD EPYC, Intel Xeon).", "optB88-vdW single point on a slab in our DFT code, with a search for lower electronic states, 2 runs (84 to 88 atoms): 29 to 60 s each on 16 vCPUs (AMD EPYC).", "RPBE single point on a slab in our DFT code, with a search for lower electronic states, 2 runs (84 to 88 atoms): 19 to 83 s each on 16 vCPUs (AMD EPYC, Intel Xeon).", "searches for saddles and their ends with a learned potential, and not DFT (88 atoms): 7 s on one shared H100.", "rev-vdW-DF2 force constants of an adsorbate by finite differences in our DFT code (88 atoms): 401 s on 16 vCPUs (Intel Xeon)."]}